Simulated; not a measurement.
{"formula": "C4H4O4", "space_group": "Pc", "property": "relaxed structure and formation energy", "method": {"name": "r²SCAN+rVV10", "program": "dft", "known_error": "On molecular and organic crystals with hydrogen in our tests, none with a Hubbard U, it put 14 formation energies 0.1 eV per atom below their measured enthalpies, and made volumes 5% too small, on average. Its competing phases and elements may have used any of our builds. Put on one zero, their energies agreed within 0.13 meV per atom in nine of ten, but about one magnetic run in fifty ended in another state."}, "notes": ["A learned potential took the relaxation's first steps, and DFT finished it. No distortion of lower symmetry was looked for, except any that an order of spins or orbitals brings, so the crystal may be unstable against one.", "The hull is built from a list of measured and predicted phases of these elements, in the same method. Most of those were relaxed by a learned potential and then loosely by DFT, which in a few left the potential's cell as it was.", "The formation energy leaves out zero-point energy, which matters with so much hydrogen.", "The cohesive energy is relative to free atoms, and not to free molecules.", "An organic compound can lie far above the hull and still keep, since its bonds change only over high barriers.", "A label such as C1 counts that element's sites, in the structure's order.", "The formation energy is relative to graphite, H₂ molecules and O₂ molecules.", "Another structure of this formula may hold other molecules, as an isomer does, and then isn't a form of the same compound.", "In a crystal of molecules, the gap in r²SCAN+rVV10 was typically 35 to 45% narrower than by G₀W₀ in our tests."], "caution": "Some of these results are doubtful; see the notes after them.", "values": {"formation_energy_eV_per_atom": -0.705, "energy_above_hull_meV_per_atom": 174, "cohesive_energy_eV_per_atom": 5.0, "band_gap_eV": 3.15, "gap_is_direct": false, "least_direct_gap_eV": 3.28, "density_g_per_cm3": 1.8, "volume_Å3_per_atom": 8.95, "magnetic_order": "none", "dimensions_of_bonding": 0, "is_polar": true, "nearest_neighbours_Å": {"H–O": 1.02, "C–H": 1.09, "C–O": 1.23}, "neighbours": {"C1 and C4": "2 O at 1.23 to 1.31 Å (119 to 122° apart) and 1 C at 1.48 Å", "C2 and C3": "1 H at 1.09 Å and 2 C at 1.34 to 1.48 Å (C–C–C 128 to 131°)", "H1": "1 O at 1.02 Å, facing 1 O at 1.56 Å (O–H···O 175°)", "H2 and H3": "1 C at 1.09 Å", "H4": "1 O at 1.03 Å, facing 1 O at 1.46 Å (O–H···O 171°)", "O1 and O2": "1 H at 1.02 to 1.03 Å and 1 C at 1.30 to 1.31 Å", "O3 and O4": "1 C at 1.23 to 1.24 Å"}, "lowest_mixture_of_other_formulas": [{"formula": "H2O", "space_group": "R-3", "share_of_atoms": 0.5, "formation_energy_eV_per_atom": -1.067, "structure_is_from": "the Materials Project"}, {"formula": "CO2", "space_group": "Pa-3", "share_of_atoms": 0.25, "formation_energy_eV_per_atom": -1.384, "structure_is_from": "the Materials Project"}, {"formula": "C", "share_of_atoms": 0.25}], "energy_above_that_mixture_meV_per_atom": 174}, "measured": ["Measured at 180 K: a = 3.693 Å, b = 7.484 Å, c = 8.593 Å and β = 102.22° (Chemical Communications, 2006; COD 7100673). The relaxed volume is 7.5% smaller. In the measured cell, the relaxed fractional coordinates put every atom but H within 0.06 Å of its measured place, and every H within 0.18 Å. A measured place of H is often rough, above all where it was found with X-rays, which hardly see H and put it too near the atom that it is bonded to.", "Measured: volume 9.67 Å³/atom (180 K, diffraction)."], "structure": {"cell": {"a": 3.523, "b": 7.389, "c": 8.367, "beta": 99.68}, "sites": [["C", "2a", 0, 0.0276, 0], ["C", "2a", 0.0904, 0.3648, 0.0477], ["C", "2a", 0.1579, 0.1909, 0.0888], ["C", "2a", 0.8434, 0.4484, 0.906], ["H", "2a", 0.0116, 0.231, 0.5074], ["H", "2a", 0.2376, 0.4655, 0.1301], ["H", "2a", 0.3534, 0.1634, 0.201], ["H", "2a", 0.6974, 0.2139, 0.8119], ["O", "2a", 0.1319, 0.1222, 0.5711], ["O", "2a", 0.6625, 0.35, 0.7875], ["O", "2a", 0.7658, 0.0291, 0.8719], ["O", "2a", 0.8057, 0.3857, 0.3991]], "relaxed_in": "r²SCAN+rVV10", "before_relaxation": {"source": "a measured one from the Crystallography Open Database", "space_group": "Pc", "cell": {"a": 3.693, "b": 7.484, "c": 8.593, "beta": 102.22}, "sites": [["C", "2a", 0, 0.0291, 0], ["C", "2a", 0.0941, 0.3622, 0.048], ["C", "2a", 0.1605, 0.1901, 0.0885], ["C", "2a", 0.8448, 0.4467, 0.9081], ["H", "2a", 0.0257, 0.228, 0.5132], ["H", "2a", 0.2303, 0.4449, 0.1218], ["H", "2a", 0.3317, 0.1691, 0.186], ["H", "2a", 0.6957, 0.223, 0.8092], ["O", "2a", 0.1334, 0.1185, 0.571], ["O", "2a", 0.6559, 0.3514, 0.7919], ["O", "2a", 0.7673, 0.0302, 0.8748], ["O", "2a", 0.8191, 0.3903, 0.4015]]}}, "notes_on_the_results": {"notes": ["Its volume ends 7% smaller than in the measured structure from which it began. The calculation leaves out thermal and zero-point expansion.", "The strongest bonds, judged by their lengths, form separate C₄H₄O₄ groups, and the shortest contact between those is H–O at 1.56 Å. Between atoms other than H it is O–O at 2.57 Å.", "Another structure of this formula, a measured one (COD 7100672) in space group P2_1/c, lies 1 meV per atom below the crystal, which counts as a tie, and has nearly the same volume.", "No moments survive from a start with parallel spins.", "The band gap is indirect, from Γ to the zone-boundary point k = (0.5, 0.5, 0). The least direct gap lies at the zone-boundary point k = (0.5, 0, 0). Here k is in the reciprocal axes of the conventional cell."]}, "run_times": {"relaxation_and_ground_state": ["The learned potential PET-MAD, first guess at the structure, which DFT may not use (24 atoms): 15 s on 4 vCPUs (AMD EPYC).", "r²SCAN+rVV10 single point (24 atoms, 45 k-points, spin-polarised): 7 s on 16 vCPUs (AMD EPYC).", "r²SCAN+rVV10 relaxation, 3 runs (24 atoms): from 6 s (40 k-points, 2 steps) to 18 s (45 k-points, 12 steps) on 16 vCPUs (AMD EPYC), summing to 34 s.", "r²SCAN+rVV10 single point with band energies, 3 runs (24 atoms, 40 k-points): from 7 s (bands at 45 k-points) to 12 s (bands at 101 k-points) on 16 vCPUs (AMD EPYC), summing to 27 s.", "Together these used 19 vCPU-minutes."]}}